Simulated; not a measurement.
{"step": "MoO2Br2* + Si* → MoO2Br* + SiBr*", "face": "tetragonal MoSi₂(110)", "about": "Part of a network of reactions for the thermal atomic layer deposition of MoSi2 on itself. The slab was cut from the crystal at rev-vdW-DF2's lattice (a = 3.215, c = 7.867 Å), and is 6.8 Å thick, with its lowest 50% of atoms held and Mo and Si outermost. In rev-vdW-DF2 its surface energy is 8% above that of the lowest face that was tried, (112), at chemical potentials midway between those of the film's equilibria with its two neighbouring solids. In rev-vdW-DF2's tests of this slab with Cl, CO and an adatom, a finer k-mesh than the energies' moved an energy of adsorption by up to 0.005 eV (0.2%), a wider cell (where the site was the same) by 0.007 eV (0.3%), and more held layers by 0.04 eV (2.1%), where the percentages are of those energies' mean size. The film is taken to be this form of the crystal, though it may grow in another, or be amorphous.", "method": "Plane-wave PAW DFT in our DFT code. rev-vdW-DF2 made the structures and vibrations, from starts that learned potentials proposed, and r²SCAN+rVV10, optB88-vdW and RPBE are single points on those structures. optB88-vdW is close kin to rev-vdW-DF2, so their agreement shows little, and RPBE has no dispersion, so it binds large fragments too weakly. A star marks what is adsorbed. Each fragment is alone in its cell on a clean face, where a film that grows is crowded and rough. Energies are electronic, with no zero-point energy unless they say so. The slab is Mo28Si56, with its lowest 42 atoms held, in a cell of 1.25 nm² by 25 Å, with a dipole correction. Its k-mesh is 2×2 shifted for structures and 3×3 for energies, which are extrapolated from a Gaussian smearing of 0.2 eV. Each energy had a search for lower electronic states. rev-vdW-DF2's also tested for a magnet, and the other methods have spin only where it found one. Wavenumbers are with the slab held still, so by the reduced mass the stretch of a bond to one of its atoms is too low, by up to about half where that atom is much the lighter. Reactants and products are each at their lowest found, and apart, from runs that aren't among those timed here. For a metal complex that any cycle doses, a whole silane, H2, O2, O3 and N2O, that is only among the forms in which it lands from the gas. Atoms count as bonded within 1.22 times the sum of their covalent radii plus 0.1 Å, and hollows of different stacking aren't told apart.", "search": "The learned potential PET-MAD began 18 scans and 40 guesses with the bonds half made, and refined the lowest, which it also tried at 24 other places. Another learned potential climbed from 32 copies of the lowest tops. DFT tried 2 of the lowest paths, and a lower one may exist. Moves between sites and conformers are taken to be faster than the step. One calculator jumped between all these structures, which is the likely cause of any warning on its trajectory's energy.", "known_errors": ["Against 15 barriers of small molecules on Ru, Rh, Ir and NiAl, derived from measurements (three are those of functionals that match molecular beams, one of them RPBE), the mean absolute error was 0.41 eV (46% of the mean size) in rev-vdW-DF2, 0.50 (55%) in r²SCAN+rVV10, 0.35 (39%) in optB88-vdW and 0.16 (18%) in RPBE. On average rev-vdW-DF2 put the 7 from the gas 0.56 eV (77%) too low, the 5 splittings on the surface 0.29 eV (31%) too low and the 3 recombinations 0.28 eV (22%) too high. In rev-vdW-DF2, 29 differences between them of over 0.2 eV (0.87 on average) were 58% off, and 86% had the right sign. So rev-vdW-DF2 missed our pass mark (0.2 eV and 25%, with differences under 50% off and 85% right in sign). RPBE met it. Trends between faces are barely tested. No measured case had a halogen, a precursor or a large ligand, or was on Mo or a silicide.", "In all 26 whole reactions that were checked against tabulated enthalpies (of metal halides, carbonyls and RuO₄), all four methods put the way from the gaseous precursor to the film too far uphill, by a mean 1.6 to 1.9 eV a molecule (47% to 57% of the mean size). Their spread doesn't show this error, and how it's shared among the steps is unknown.", "A random 162 steps were searched again on PET-MAD alone, about three times as hard and from another seed. In rev-vdW-DF2 its top was over 0.1 eV lower (about 14% of a typical barrier) in 24, and that much higher in 11. Only 10 of the lower ones were converged saddles that lead to the products, and those were at most 0.5 eV lower.", "As a test of the program alone, VASP made r²SCAN+rVV10 single points on the same structures for 1099 steps of smaller fragments without spin. Its barriers differed from our DFT code's by a mean 0.004 eV (0.6% of their mean size), and by at most 0.03."], "outcome": "The top is a saddle that was converged on DFT's forces, with a negative curvature along its mode. DFT relaxations from its two sides gave the structures before and after it. Those could stop at 0.05 eV/Å, so either may be a shelf and no true minimum.", "top_above_the_reactants_eV": {"rev-vdW-DF2": 0.84, "r²SCAN+rVV10": 1.01, "optB88-vdW": 0.86, "RPBE": 0.86, "range": "0.17 eV, 19% of their mean size (0.17 eV without RPBE)"}, "reaction_energy_eV": {"rev-vdW-DF2": 0.48, "r²SCAN+rVV10": 0.65, "optB88-vdW": 0.51, "RPBE": 0.37, "range": "0.28 eV, 56% of their mean size (0.17 eV without RPBE)", "signs": "agree"}, "rates": {"about": "By transition-state theory, at kT/h over the highest in free energy of the top and the two sides, with no tunnelling, diffusion or count of equivalent paths. Where two fragments meet, a constant is per site, and is to be multiplied by both coverages. The adsorbate's atoms vibrate harmonically on a rigid slab, with imaginary modes and those under 50 cm⁻¹ raised to that, which understates the entropy of what is loosely bound.", "°C": [200, 300, 400], "forward": {"rev-vdW-DF2_zero_point_change_to_the_top_eV": -0.04, "rev-vdW-DF2_prefactor_over_the_top_at_300_°C_per_s": "3.2e+13", "log10_rate_constant_per_s": {"rev-vdW-DF2": [5.0, 6.5, 7.6], "r²SCAN+rVV10": [3.2, 5.0, 6.3], "optB88-vdW": [4.8, 6.3, 7.5], "RPBE": [4.7, 6.3, 7.4], "range": [1.8, 1.5, 1.3], "range_without_RPBE": [1.8, 1.5, 1.3]}}, "backward": {"rev-vdW-DF2_zero_point_change_to_the_top_eV": -0.01, "rev-vdW-DF2_prefactor_over_the_top_at_300_°C_per_s": "4.0e+12", "log10_rate_constant_per_s": {"rev-vdW-DF2": [8.9, 9.5, 10.0], "r²SCAN+rVV10": [8.9, 9.6, 10.0], "optB88-vdW": [9.1, 9.7, 10.1], "RPBE": [7.4, 8.3, 9.0], "range": [1.7, 1.4, 1.1], "range_without_RPBE": [0.2, 0.2, 0.1]}}}, "in_rev-vdW-DF2": {"apart": {"MoO2Br2*": "Mo to 2 Mo and 2 Si; Br to 1 Mo (×2); O to 1 Si; O to 1 Mo", "Si*": "Si to 2 Mo and 2 Si", "MoO2Br*": "Mo to 2 Mo and 2 Si; Br to 1 Mo; O to 1 Mo (×2)", "SiBr*": "Si to 2 Mo and 2 Si; Br to 1 Mo"}, "along_the_path": {"before": {"eV_against_the_top_on_the_structures_mesh": -0.34, "parting_Mo1–Br2_Å": 2.65, "forming_Br2–Si6_Å": 3.7, "bonded": "Mo to 2 Mo and 2 Si; Br to 1 Mo and 1 Si (×2); O to 1 Mo (×2); Si to 2 Mo and 2 Si"}, "top": {"eV_against_the_top_on_the_structures_mesh": 0.0, "parting_Mo1–Br2_Å": 3.56, "forming_Br2–Si6_Å": 2.87, "bonded": "Mo to 2 Mo and 2 Si; Br to 1 Mo (×2); O to 1 Mo (×2); Si to 2 Mo and 2 Si"}, "after": {"eV_against_the_top_on_the_structures_mesh": -0.09, "parting_Mo1–Br2_Å": 4.25, "forming_Br2–Si6_Å": 2.49, "bonded": "Mo to 2 Mo and 2 Si; Br to 1 Mo (×2); O to 1 Mo (×2); Si to 2 Mo and 2 Si"}}, "at_the_top": {"bonds_to_the_slab_Å": {"Mo1–Si(s)": [2.38, 2.52], "Mo1–Mo(s)": [2.84, 2.88], "Br2–Mo(s)": [2.66], "Br3–Mo(s)": [2.85], "O4–Mo(s)": [2.04], "O5–Mo(s)": [2.06], "Si6–Si(s)": [2.32, 2.32], "Si6–Mo(s)": [2.96, 3.06]}, "own_bonds_Å": {"Mo1–Br3": 2.71, "Mo1–O4": 1.87, "Mo1–O5": 1.87, "Br2–Si6": 2.87}, "bader_charge_e": -1.41, "bader_charges_e": {"Mo1": 1.24, "Br2": -0.45, "Br3": -0.46, "O4": -0.97, "O5": -0.97, "Si6": 0.2}, "work_function_eV": {"clean": 4.45, "with_it": 5.13}, "d_band_centre_of_the_bonded_atoms_when_clean_eV": -0.11, "moment_of_the_cell_μB": 0.41, "largest_move_of_a_slab_atom_Å": 0.25, "wavenumbers_cm-1": "63i 39 49 56 100 109 114 143 145 154 186 224 251 319 336 387 636 671", "structure_Å": "Mo1 0.00 0.00 1.83; Br2 -1.06 3.31 2.57; Br3 0.90 -2.47 2.49; O4 1.60 0.95 2.05; O5 -1.84 -0.18 2.05; Si6 -0.89 6.10 1.91; Si(s) -0.44 1.54 -0.11; Si(s) 0.35 -1.23 -0.18; Mo(s) -2.14 -0.57 0.05; Mo(s) 2.09 0.92 0.07; Mo(s) -1.31 3.89 -0.02; Mo(s) 1.22 -3.58 -0.12; Si(s) 0.51 5.92 0.07; Si(s) -2.27 6.39 0.07; Mo(s) -0.46 8.38 -0.08"}}, "run_times": ["a search for a fragment's poses with the learned potential PET-MAD (89 atoms): 1,295 s on 16 vCPUs (AMD EPYC).", "a search for a step's saddles with the learned potential PET-MAD (90 atoms): 1,426 s on 16 vCPUs (Intel Xeon).", "rev-vdW-DF2 search for a saddle and its ends in our DFT code, with the learned potential PET-MAD choosing the steps, 2 runs (90 atoms): 790 to 834 s each on 16 vCPUs (AMD EPYC, Intel Xeon).", "rev-vdW-DF2 relaxation of a slab in our DFT code (84 atoms): 23 s on 16 vCPUs (AMD EPYC).", "rev-vdW-DF2 single point on a slab in our DFT code, with a search for lower electronic states, 3 runs (84 to 90 atoms): 23 to 313 s each on 16 vCPUs (AMD EPYC).", "r²SCAN+rVV10 single point on a slab in our DFT code, with a search for lower electronic states, 2 runs (84 to 90 atoms): 89 to 337 s each on 16 vCPUs (AMD EPYC).", "optB88-vdW single point on a slab in our DFT code, with a search for lower electronic states, 2 runs (84 to 90 atoms): 34 to 206 s each on 16 vCPUs (AMD EPYC).", "RPBE single point on a slab in our DFT code, with a search for lower electronic states, 2 runs (84 to 90 atoms): 37 to 282 s each on 16 vCPUs (AMD EPYC).", "searches for saddles and their ends with a learned potential, and not DFT (90 atoms): 21 s on one shared H100.", "rev-vdW-DF2 force constants of an adsorbate by finite differences in our DFT code (90 atoms): 2,114 s on 16 vCPUs (Intel Xeon)."]}